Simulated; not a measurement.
{"fragment": "IrF3", "formula": "IrF3", "face": "IrAl(110)", "about": "Part of a network of reactions for the thermal atomic layer deposition of IrAl on itself. The slab was cut from the crystal at rev-vdW-DF2's lattice (a = 3.006 Å), and is 6.5 Å thick, with its lowest 50% of atoms held and Al and Ir outermost. In rev-vdW-DF2 it had the lowest surface energy, by only 1 to 3%, of 8 endings of 5 low-index faces that aren't polar, each in its smallest cell, at chemical potentials midway between those of the film's equilibria with its two neighbouring solids. In rev-vdW-DF2's tests of this slab with Cl, CO and an adatom, a finer k-mesh than the energies' moved an energy of adsorption by up to 0.04 eV (2.2%), a wider cell (where the site was the same) by 0.02 eV (1.0%), and more held layers by 0.08 eV (4.1%), where the percentages are of those energies' mean size.", "method": "Plane-wave PAW DFT. rev-vdW-DF2 made the structures and vibrations, from starts that learned potentials proposed, and r²SCAN+rVV10, optB88-vdW and RPBE are single points on those structures. optB88-vdW is close kin to rev-vdW-DF2, so their agreement shows little, and RPBE has no dispersion, so it binds large fragments too weakly. A star marks what is adsorbed. Each fragment is alone in its cell on a clean face, where a film that grows is crowded and rough. Energies are electronic, with no zero-point energy unless they say so. The slab is Al32Ir32, with its lowest 32 atoms held, in a cell of 1.02 nm² by 22.5 Å, with a dipole correction. Its k-mesh is 2×2 shifted for structures and 3×3 for energies, which are extrapolated from a Gaussian smearing of 0.2 eV. Each energy had a search for lower electronic states. rev-vdW-DF2's also tested for a magnet, and the other methods have spin only where it found one. Free molecules and solids were relaxed in rev-vdW-DF2 too, in cells and meshes of their own, and each method has one cutoff for them and the slab. Atoms count as bonded within 1.22 times the sum of their covalent radii plus 0.1 Å, and hollows of different stacking aren't told apart. Wavenumbers are with the slab held still, so by the reduced mass the stretch of a bond to one of its atoms is too low, by up to about half where that atom is much the lighter.", "search": "The learned potential PET-MAD relaxed 112 starts, which were made by docking it at random sites. It then tried 64 changes to the lowest. Another learned potential relaxed 144 more starts. DFT relaxed 2 of the proposed structures.", "known_errors": ["Against 9 binding energies of H, O and small molecules on Ru, Rh and Ir, derived from measurements, the mean absolute error was 0.33 eV (29% of the mean size) in rev-vdW-DF2, 0.49 (43%) in r²SCAN+rVV10, 0.33 (29%) in optB88-vdW and 0.29 (25%) in RPBE. In rev-vdW-DF2, all of them were too strong. RPBE's error is mostly that of NH₃ and two alkanes, which it binds too weakly or not at all. In rev-vdW-DF2, 7 differences between them of over 0.2 eV (0.61 on average) were 25% off, and 100% had the right sign. So rev-vdW-DF2 missed our pass mark (0.2 eV and 25%, with differences under 50% off and 85% right in sign). Trends between faces are barely tested. No measured case had a halogen, a precursor or a large ligand, or was on Mo or a compound.", "In all 26 whole reactions that were checked against tabulated enthalpies (of metal halides, carbonyls and RuO₄), all four methods put the way from the gaseous precursor to the film too far uphill, by a mean 1.6 to 1.9 eV a molecule (47% to 57% of the mean size). Their spread doesn't show this error, and how it's shared among the steps is unknown.", "A random 75 early fragments were searched again, about three times as hard and from another seed. In rev-vdW-DF2 that found a state over 0.1 eV lower (3% of a mean formation energy) in 6 of them, by at most 0.8 eV. The larger ones among them had had about 50 to 65 starts on PET-MAD, where later ones have 112."], "first_starts_that_became_something_else_on_PET-MAD": {"IrF2* + F*": 48, "IrF* + 2 F*": 9}, "adsorption_energy_eV": {"reaction": "IrF3(g) → IrF3*", "unpaired_electrons_in_the_gas": 2, "rev-vdW-DF2": -5.39, "r²SCAN+rVV10": -5.52, "optB88-vdW": -5.43, "RPBE": -4.26, "range": "1.26 eV, 24% of their mean size (0.13 eV without RPBE)", "signs": "agree"}, "formation_energy_eV": {"reaction": "Ir(solid) + 3 HF(g) → IrF3* + 1.5 H2(g)", "rev-vdW-DF2": 0.16, "r²SCAN+rVV10": -0.04, "optB88-vdW": -0.2, "RPBE": 0.66, "range": "0.86 eV, 325% of their mean size (0.36 eV without RPBE)", "signs": "differ"}, "desorption": {"about": "Whole, by detailed balance with an ideal gas, assuming that every collision sticks with no barrier, on 15 sites a nm². It may react sooner. The adsorbate's atoms vibrate harmonically on a rigid slab, with imaginary modes and those under 50 cm⁻¹ raised to that, which understates the entropy of what is loosely bound.", "°C": [200, 300, 400], "rev-vdW-DF2_zero_point_change_on_adsorbing_eV": 0.05, "free_energy_of_adsorption_at_10_Pa_eV": {"rev-vdW-DF2": [-3.89, -3.6, -3.3], "r²SCAN+rVV10": [-4.03, -3.73, -3.44], "optB88-vdW": [-3.94, -3.64, -3.34], "RPBE": [-2.77, -2.47, -2.17]}, "log10_rate_constant_per_s": {"rev-vdW-DF2": [-37.8, -28.0, -21.1], "r²SCAN+rVV10": [-39.2, -29.1, -22.1], "optB88-vdW": [-38.2, -28.3, -21.4], "RPBE": [-25.8, -18.0, -12.6], "range": [13.4, 11.1, 9.5], "range_without_RPBE": [1.4, 1.1, 1.0]}}, "in_rev-vdW-DF2": {"bonded": "Ir to 2 Al and 2 Ir; F to 1 Al (×2)", "bonds_to_the_slab_Å": {"Ir1–Ir(s)": [2.56, 2.57], "Ir1–Al(s)": [2.84, 2.84], "F2–Al(s)": [1.82], "F4–Al(s)": [1.83]}, "own_bonds_Å": {"Ir1–F2": 2.03, "Ir1–F3": 1.9, "Ir1–F4": 2.03}, "bader_charge_e": -1.23, "bader_charges_e": {"Ir1": 0.81, "F2": -0.75, "F3": -0.54, "F4": -0.75}, "work_function_eV": {"clean": 5.22, "with_it": 6.04}, "d_band_centre_of_the_bonded_atoms_when_clean_eV": -1.69, "largest_move_of_a_slab_atom_Å": 0.28, "wavenumbers_cm-1": "58 65 119 127 156 158 218 377 417 463 465 597", "poses_and_their_eV_above_it_on_the_structures_mesh": [["Ir to 2 Al and 2 Ir; F to 1 Al (×2)", 0.0], ["Ir to 2 Al and 2 Ir; F to 1 Al (×2)", 0.7]], "structure_Å": "Ir1 0.00 0.00 1.95; F2 1.66 -1.17 2.05; F3 0.00 0.01 3.85; F4 -1.66 1.17 2.04; Al(s) -1.85 1.30 0.23; Al(s) 1.85 -1.31 0.24; Ir(s) 0.85 1.19 -0.15; Ir(s) -0.85 -1.20 -0.15"}, "run_times": ["a search for a fragment's poses with the learned potential PET-MAD (68 atoms): 252 s on 16 vCPUs (AMD EPYC).", "relaxations with a learned potential, and not DFT (68 atoms): 17 s on one shared H100.", "rev-vdW-DF2 relaxation of a slab, 3 runs (64 to 68 atoms): 18 to 67 s each on 16 vCPUs (AMD EPYC).", "rev-vdW-DF2 single point on a slab, with a search for lower electronic states, 3 runs (64 to 68 atoms): 18 to 173 s each on 16 vCPUs (AMD EPYC).", "r²SCAN+rVV10 single point on a slab, with a search for lower electronic states, 2 runs (64 to 68 atoms): 67 to 86 s each on 16 vCPUs (AMD EPYC).", "optB88-vdW single point on a slab, with a search for lower electronic states, 2 runs (64 to 68 atoms): 24 to 120 s each on 16 vCPUs (AMD EPYC, Intel Xeon).", "RPBE single point on a slab, with a search for lower electronic states, 2 runs (64 to 68 atoms): 18 to 53 s each on 16 vCPUs (AMD EPYC, Intel Xeon).", "rev-vdW-DF2 force constants of an adsorbate by finite differences in the DFT code (68 atoms): 1,317 s on 16 vCPUs (Intel Xeon)."]}